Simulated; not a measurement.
{"material": "Al(001) on TiO₂(101) (rutile structure)", "family": "metal films on ceramics with which they would react", "design": {"metal": "Al(001)", "substrate": "TiO2(101)"}, "interface": "Al(001) on TiO₂(101) (rutile structure)", "metal_structure": "fcc", "model": "A clean film on a clean face, at 0 K. It is strained to a common cell with at least six of its atoms to a layer, and never to a smaller one or a multiple of that, even where the two lattices match, so it usually meets the face at many different sites. The work of adhesion is the work to part them, or twice the metal's surface energy if that is less. The contact angle follows from it by the Young–Dupré equation.", "method": "r²SCAN+rVV10 with PAW at 450 eV, in the DFT code. The learned potential PET-MAD searched for the face's reconstruction and the film's placing, and DFT relaxed the lowest that it found, with the ceramic's lower half held and the film's outer layers rigid. There is no dipole correction. Each material's crystal and surface energy, and an insulator's band edges, were calculated once beforehand, and aren't among this design's timed runs.", "check_against_measurements": {"summary": "This method failed its check. On 45 pairs that would react, changes in the work of adhesion were 1.3 J/m² from those of liquid drops, mostly read at second hand, where 0.45 was allowed and predicting none gives 0.94. Under half of the large changes had the right sign. The drops' works were divided by 0.78, for temperature. A real drop lies on the products of its reaction, while this film lies on the unreacted crystal. The angle was not scored, and the height and any barrier are unchecked.", "properties": {}}, "known_limit": "The work to part is the strained film's, while the metal's surface energy is the unstrained one. The contact angle, the cap on the work of adhesion and any interface energy therefore mix the two, and may be biased where the strain changes the film's area by over 5%, as it does in this cell. The size of that bias wasn't calculated.", "warnings": ["A barrier below about 1 eV may be no barrier at all, since r²SCAN's Fermi level stops near its own conduction edge, which lies up to 0.8 eV below HSE06's.", "There is no Hubbard U, and no spin unless the metal is a magnet, so electrons that pass to the oxide's cations are poorly described."], "caution": "Some of these results are doubtful; see the notes after them.", "work_of_adhesion_J_per_m2": 1.37, "work_to_part_J_per_m2": 1.37, "work_to_part_before_sides_relax_J_per_m2": 4.14, "work_to_part_by_PET_MAD_J_per_m2": 1.19, "given_back_as_sides_relax_J_per_m2": {"film": 0.22, "ceramic": 2.55}, "contact_angle_degrees": 82, "metal_surface_energy_J_per_m2": 1.2, "ceramic_surface_energy_mean_of_both_faces_J_per_m2": 1.44, "first_layer_above_highest_ceramic_atom_angstrom": 1.25, "first_layer_to_nearest_ceramic_atom": {"Al–O": {"least_angstrom": 1.83, "mean_angstrom": 2.11, "film_atoms": 10, "film_atoms_near_the_least": 8, "near_means_within_angstrom": 0.35}, "Al–Ti": {"least_angstrom": 2.77, "mean_angstrom": 2.91, "film_atoms": 10, "film_atoms_near_the_least": 10, "near_means_within_angstrom": 0.35}}, "in_the_top_angstrom_of_a_cell_of_the_bare_face": "2 O and 2 Ti", "area_angstrom2": 75.0, "film_principal_strains": [-0.0251, -0.0337], "angle_as_laid_between_film_shortest_in_plane_bond_and_face_shortest_repeat_degrees": 0.0, "k_mesh": [5, 2, 1], "electron_barrier_with_HSE06_edges_eV": 0.33, "ceramic_HSE06_gap_on_its_mesh_eV": 3.39, "barrier_range_over_the_middle_atoms_eV": 0.9, "barrier_definition": "The bulk's HSE06 conduction edge, lined up on the electrostatic potential at the slab's middle atoms, less the slab's r²SCAN+rVV10 Fermi level. The range is the span of those atoms' line-ups. That span is between single sites of a thin, relaxed slab, and isn't the mean's error. In 173 test designs the innermost atoms alone moved the mean by at most about 0.25 eV.", "bulk_HSE06_and_r2SCAN_edges_seconds_on_16_CPUs": 7, "structure_relaxed_by_PET_MAD": {"cell_angstrom": [[-5.452, 0.0, 0.0], [0.0, -13.75, 0.0], [0.0, 0.0, 27.83]], "elements": ["O", "O", "O", "O", "O", "O", "Ti", "Ti", "Ti", "Ti", "Ti", "Ti", "O", "O", "O", "O", "O", "O", "O", "O", "O", "O", "O", "O", "Ti", "Ti", "Ti", "Ti", "Ti", "Ti", "O", "O", "O", "O", "O", "O", "O", "O", "O", "O", "O", "O", "Ti", "Ti", "Ti", "Ti", "Ti", "Ti", "O", "O", "O", "O", "O", "O", "O", "O", "O", "O", "O", "O", "Ti", "Ti", "Ti", "Ti", "Ti", "Ti", "O", "O", "O", "O", "O", "O", "Al", "Al", "Al", "Al", "Al", "Al", "Al", "Al", "Al", "Al", "Al", "Al", "Al", "Al", "Al", "Al", "Al", "Al", "Al", "Al", "Al", "Al", "Al", "Al", "Al", "Al", "Al", "Al", "Al", "Al", "Al", "Al", "Al", "Al", "Al", "Al", "Al", "Al", "Al", "Al"], "positions_angstrom": [[-4.374, -5.907, 5.5], [-4.374, -1.323, 5.5], [-4.374, -10.49, 5.5], [-1.648, -5.552, 5.5], [-1.648, -0.968, 5.5], [-1.648, -10.135, 5.5], [-3.099, -9.409, 6.308], [-3.099, -4.825, 6.308], [-3.099, -0.242, 6.308], [-0.374, -6.633, 6.308], [-0.374, -2.05, 6.308], [-0.374, -11.216, 6.308], [-2.025, -7.781, 6.947], [-2.025, -3.198, 6.947], [-2.025, -12.364, 6.947], [-4.751, -8.261, 6.947], [-4.751, -3.677, 6.947], [-4.751, -12.844, 6.947], [-0.508, -5.957, 7.987], [-0.508, -1.374, 7.987], [-0.508, -10.54, 7.987], [-3.234, -5.501, 7.987], [-3.234, -0.918, 7.987], [-3.234, -10.084, 7.987], [-4.836, -9.01, 8.648], [-4.836, -4.426, 8.648], [-4.836, -13.593, 8.648], [-2.11, -7.032, 8.649], [-2.11, -2.449, 8.649], [-2.11, -11.615, 8.649], [-3.622, -7.772, 9.462], [-3.622, -3.189, 9.462], [-3.622, -12.355, 9.462], [-0.896, -8.27, 9.462], [-0.896, -3.686, 9.462], [-0.896, -12.853, 9.462], [-2.096, -5.963, 10.432], [-2.162, -1.388, 10.502], [-2.086, -10.573, 10.466], [-4.81, -5.466, 10.466], [-4.888, -0.903, 10.497], [-4.824, -10.078, 10.432], [-0.878, -9.254, 11.169], [-0.86, -4.639, 11.185], [-1.065, -0.058, 11.177], [-3.597, -6.788, 11.167], [-3.793, -2.235, 11.172], [-3.589, -11.401, 11.178], [-5.079, -7.91, 11.978], [-5.189, -3.256, 12.105], [-5.188, -12.378, 11.982], [-2.352, -8.129, 11.978], [-2.469, -3.664, 11.975], [-2.461, -12.781, 12.104], [-3.817, -6.024, 13.026], [-3.721, -1.404, 12.989], [-3.792, -10.413, 12.922], [-1.071, -5.62, 12.926], [-0.995, -0.884, 12.996], [-1.088, -10.016, 13.026], [-2.741, -8.995, 13.582], [-2.641, -4.667, 13.44], [-2.677, -13.87, 13.751], [-5.467, -7.047, 13.575], [-5.394, -2.165, 13.756], [-5.358, -11.37, 13.444], [-1.431, -7.855, 14.761], [-1.144, -3.586, 14.652], [-1.071, -12.234, 14.794], [-4.16, -8.173, 14.76], [-3.821, -3.786, 14.779], [-3.849, -12.441, 14.648], [-5.133, -12.465, 16.052], [-4.3, -9.536, 16.158], [-4.204, -6.825, 16.168], [-5.281, -4.503, 15.647], [-4.298, -15.034, 16.27], [-7.99, -11.515, 15.644], [-6.929, -9.194, 16.174], [-7.028, -6.49, 16.163], [-7.892, -3.528, 16.038], [-7.021, -14.719, 16.267], [-5.741, -13.596, 18.363], [-5.713, -10.833, 18.204], [-5.605, -8.01, 18.225], [-5.694, -5.271, 18.258], [-5.748, -2.63, 18.11], [-3.018, -13.375, 18.115], [-2.968, -10.731, 18.259], [-2.881, -7.991, 18.227], [-2.987, -5.165, 18.191], [-3.018, -2.404, 18.362], [-4.351, -12.124, 20.335], [-4.351, -9.374, 20.335], [-4.351, -6.624, 20.335], [-4.351, -3.874, 20.335], [-4.351, -14.874, 20.335], [-7.077, -12.124, 20.335], [-7.077, -9.374, 20.335], [-7.077, -6.624, 20.335], [-7.077, -3.874, 20.335], [-7.077, -14.874, 20.335], [-5.714, -13.499, 22.33], [-5.714, -10.749, 22.33], [-5.714, -7.999, 22.33], [-5.714, -5.249, 22.33], [-5.714, -2.499, 22.33], [-2.988, -13.499, 22.33], [-2.988, -10.749, 22.33], [-2.988, -7.999, 22.33], [-2.988, -5.249, 22.33], [-2.988, -2.499, 22.33]]}, "structure_relaxed_by_DFT": {"cell_angstrom": [[-5.452, 0.0, 0.0], [0.0, -13.75, 0.0], [0.0, 0.0, 27.83]], "elements": ["O", "O", "O", "O", "O", "O", "Ti", "Ti", "Ti", "Ti", "Ti", "Ti", "O", "O", "O", "O", "O", "O", "O", "O", "O", "O", "O", "O", "Ti", "Ti", "Ti", "Ti", "Ti", "Ti", "O", "O", "O", "O", "O", "O", "O", "O", "O", "O", "O", "O", "Ti", "Ti", "Ti", "Ti", "Ti", "Ti", "O", "O", "O", "O", "O", "O", "O", "O", "O", "O", "O", "O", "Ti", "Ti", "Ti", "Ti", "Ti", "Ti", "O", "O", "O", "O", "O", "O", "Al", "Al", "Al", "Al", "Al", "Al", "Al", "Al", "Al", "Al", "Al", "Al", "Al", "Al", "Al", "Al", "Al", "Al", "Al", "Al", "Al", "Al", "Al", "Al", "Al", "Al", "Al", "Al", "Al", "Al", "Al", "Al", "Al", "Al", "Al", "Al", "Al", "Al", "Al", "Al"], "positions_angstrom": [[-4.374, -5.907, 5.5], [-4.374, -1.323, 5.5], [-4.374, -10.49, 5.5], [-1.648, -5.552, 5.5], [-1.648, -0.968, 5.5], [-1.648, -10.135, 5.5], [-3.099, -9.409, 6.308], [-3.099, -4.825, 6.308], [-3.099, -0.242, 6.308], [-0.374, -6.633, 6.308], [-0.374, -2.05, 6.308], [-0.374, -11.216, 6.308], [-2.025, -7.781, 6.947], [-2.025, -3.198, 6.947], [-2.025, -12.364, 6.947], [-4.751, -8.261, 6.947], [-4.751, -3.677, 6.947], [-4.751, -12.844, 6.947], [-0.508, -5.957, 7.987], [-0.508, -1.374, 7.987], [-0.508, -10.54, 7.987], [-3.234, -5.501, 7.987], [-3.234, -0.918, 7.987], [-3.234, -10.084, 7.987], [-4.836, -9.01, 8.648], [-4.836, -4.426, 8.648], [-4.836, -13.593, 8.648], [-2.11, -7.032, 8.649], [-2.11, -2.449, 8.649], [-2.11, -11.615, 8.649], [-3.622, -7.772, 9.462], [-3.622, -3.189, 9.462], [-3.622, -12.355, 9.462], [-0.896, -8.27, 9.462], [-0.896, -3.686, 9.462], [-0.896, -12.853, 9.462], [-2.097, -5.957, 10.405], [-2.156, -1.384, 10.473], [-2.087, -10.568, 10.452], [-4.813, -5.472, 10.452], [-4.882, -0.908, 10.473], [-4.823, -10.085, 10.405], [-0.885, -9.262, 11.147], [-0.87, -4.604, 11.18], [-1.073, -0.051, 11.174], [-3.609, -6.778, 11.146], [-3.799, -2.241, 11.174], [-3.597, -11.435, 11.178], [-5.105, -7.911, 11.969], [-5.186, -3.267, 12.107], [-5.178, -12.374, 11.983], [-2.379, -8.129, 11.97], [-2.455, -3.667, 11.982], [-2.458, -12.773, 12.106], [-3.802, -6.009, 13.019], [-3.701, -1.384, 12.954], [-3.768, -10.391, 12.898], [-1.044, -5.648, 12.901], [-0.976, -0.904, 12.955], [-1.074, -10.03, 13.02], [-2.697, -9.0, 13.559], [-2.599, -4.692, 13.46], [-2.618, -13.913, 13.762], [-5.424, -7.04, 13.557], [-5.341, -2.123, 13.763], [-5.321, -11.346, 13.459], [-1.412, -7.858, 14.756], [-1.05, -3.592, 14.66], [-1.001, -12.275, 14.784], [-4.138, -8.178, 14.755], [-3.737, -3.757, 14.778], [-3.766, -12.441, 14.66], [-5.046, -12.338, 16.032], [-4.313, -9.559, 16.098], [-4.221, -6.81, 16.162], [-5.185, -4.447, 15.66], [-4.257, -14.995, 16.244], [-7.902, -11.586, 15.661], [-6.95, -9.22, 16.166], [-7.037, -6.474, 16.098], [-7.785, -3.673, 16.026], [-6.981, -14.776, 16.243], [-5.701, -13.561, 18.249], [-5.795, -10.811, 18.149], [-5.644, -8.006, 18.159], [-5.768, -5.269, 18.182], [-5.689, -2.6, 18.089], [-2.962, -13.418, 18.086], [-3.043, -10.749, 18.183], [-2.919, -8.013, 18.161], [-3.067, -5.206, 18.144], [-2.975, -2.456, 18.25], [-4.356, -12.133, 20.221], [-4.356, -9.383, 20.221], [-4.356, -6.633, 20.221], [-4.356, -3.883, 20.221], [-4.356, -14.883, 20.221], [-7.082, -12.133, 20.221], [-7.082, -9.383, 20.221], [-7.082, -6.633, 20.221], [-7.082, -3.883, 20.221], [-7.082, -14.883, 20.221], [-5.719, -13.508, 22.216], [-5.719, -10.758, 22.216], [-5.719, -8.008, 22.216], [-5.719, -5.258, 22.216], [-5.719, -2.508, 22.216], [-2.993, -13.508, 22.216], [-2.993, -10.758, 22.216], [-2.993, -8.008, 22.216], [-2.993, -5.258, 22.216], [-2.993, -2.508, 22.216]]}, "notes_on_the_results": {"warnings": ["The first layer's atoms have moved sideways against one another by 0.5 Å in rms, so that layer has turned or rearranged under the rest of the film, and the results are for that structure. In PET-MAD this placing takes 1.19 J/m² to part, against a median of 1.17 for all 16.", "The ceramic's top, from which the height is taken, is at its highest O, and 0.40 Å above the bare face's. Of the atoms in its outer 1 Å, 6 of 6 O have risen by 0.27 to 0.40 Å, 2 of 6 Ti have risen by 0.18 Å and 2 of 6 Ti have sunk by 0.12 Å. The rest have kept their heights within 0.1 Å.", "By PET-MAD's energies of known phases, these two would react, by 0.38 eV an atom. This is their contact before any new phase has grown."]}, "run_times": ["search of a film's placings with PET-MAD (112 atoms): 92 s on 16 vCPUs (AMD EPYC).", "r²SCAN+rVV10 relaxation of a slab, 5 runs (40 to 112 atoms): 45 to 894 s each on 16 vCPUs (AMD EPYC, Intel Xeon).", "r²SCAN+rVV10 levels of a slab (112 atoms): 50 s on 16 vCPUs (Intel Xeon)."]}